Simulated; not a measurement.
{"formula": "FeB", "space_group": "Cmcm", "property": "magnetic moments under pressure", "method": {"name": "r²SCAN, from cells of slightly less and more volume with the shape and atoms relaxed, at 0 K", "program": "dft", "known_error": "In our tests of r²SCAN on three strongly magnetic metals, the net moment's fall with pressure was within 12% of the measured one in two of them, but three times too small in YFe₂, and in 29 crystals whose d ln m/d ln V was 1 or more, another meta-GGA found no magnetic order in half, and typically differed by a factor of two in the rest."}, "notes": ["The remaining notes are on the crystal's structure and ground state.", "r²SCAN can give a metal moments that are too large, or that the real one lacks, and can choose the wrong order."], "structure": {"cell": {"a": 2.905, "b": 7.593, "c": 2.922}, "sites": [["Fe", "4c", 0, 0.1457, 0.25], ["B", "4c", 0, 0.4336, 0.25]], "relaxed_in": "r²SCAN", "starting_structure": "a calculated one from the Materials Project"}, "values": {"log_moment_slope_with_log_volume": 1.17, "hydrostatic_bulk_modulus_GPa": 258}, "measured": ["Measured on FeB (Pnma): bulk modulus 248 GPa (powder, X-ray diffraction in a diamond anvil cell to 24 GPa)."], "ground_state": {"method": "r²SCAN", "program": "dft", "energy_above_hull_meV_per_atom": 0, "magnetic_order": "ferromagnetic"}, "notes_on_the_results": {"notes": ["With 2% less and more volume (steps of 0.02 in ln V), and the shape and atoms relaxed, in the same magnetic order, the pressure changes by +5.40 and −4.91 GPa, which is a bulk modulus of 258 GPa. Each 1% of volume changes a by 0.37%, b by 0.32% and c by 0.30%.", "The integral of the spin density's size, which is 1.10 μB per atom, changes by −2.33% when squeezed and by +2.33% when stretched, so d ln m/d ln V is 1.17. The net moment changes by −0.038 and +0.038 μB per formula unit."]}, "run_times": {"this_property": ["r²SCAN relaxation in a fixed cell, 6 runs (4 atoms, 6,912 k-points, spin-polarised): from 21 s (2 steps) to 84 s (4 steps) on 16 vCPUs (AMD EPYC), summing to 4.2 min."]}}